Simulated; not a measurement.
{"formula": "NaBH4", "space_group": "P4_2/nmc", "property": "the volume at which its energy is least, and the bulk modulus", "method": {"name": "AFQMC on the volume, starting from the crystal as relaxed in r²SCAN", "program": "Our DFT code; VASP 6.6.1", "by_quantity": ["volume: AFQMC; in a supercell of 24 atoms, carried to the infinite crystal by the RPA"], "in_general": "Auxiliary-field quantum Monte Carlo (AFQMC), without a constraint, in a supercell of up to 168 electrons, carried to the infinite crystal by Hartree–Fock and the random-phase approximation (RPA). It takes three volumes, without vibrations. For twelve simple crystals its volumes lay 0.9% above the measurements in Goldzak et al. (2022) on average, and r²SCAN's 1.2%. Its bulk moduli missed by 2% (at most 8%), and r²SCAN's by 3%. Our DFT code does the random walk, with harder atomic datasets than a ground state's, at their own cutoff. VASP gives Hartree–Fock and the RPA. Our own scripts choose the supercells, extrapolate in the basis and the k-mesh, and add the parts.", "caveats": ["Our DFT code calculated the energy by auxiliary-field quantum Monte Carlo (AFQMC) at 8.07, 8.92 and 9.85 Å³ per atom, in a supercell of 24 atoms at one k-point, with a basis made from PBEsol's orbitals. VASP carried it to the infinite crystal by the random-phase approximation (RPA) on Hartree–Fock orbitals. The cell's shape changes as it does under a slight pressure in r²SCAN. At each volume, r²SCAN relaxed the atoms.", "The errors are judged from the walk's noise, and from our tests on other crystals against measurements and in larger supercells.", "At room temperature it is cubic, with its BH₄ ions oriented at random. This is the ordered tetragonal form that it takes when cold."]}, "notes": ["Our DFT code calculated the energy by auxiliary-field quantum Monte Carlo (AFQMC) at 8.07, 8.92 and 9.85 Å³ per atom, in a supercell of 24 atoms at one k-point, with a basis made from PBEsol's orbitals. VASP carried it to the infinite crystal by the random-phase approximation (RPA) on Hartree–Fock orbitals. The cell's shape changes as it does under a slight pressure in r²SCAN. At each volume, r²SCAN relaxed the atoms.", "The errors are judged from the walk's noise, and from our tests on other crystals against measurements and in larger supercells. The curve's shape is r²SCAN's: the volume takes only its slope from AFQMC, and the bulk modulus its curvature too."], "structure": {"origin_choice": 2, "cell": {"a": 4.294, "c": 5.802}, "sites": [["Na", "2a", 0.75, 0.25, 0.75], ["B", "2b", 0.75, 0.25, 0.25], ["H", "8g", 0.25, 0.5175, 0.6295]], "relaxed_in": "r²SCAN", "starting_structure": "a calculated one from the Materials Project"}, "values": {"volume_by_AFQMC_in_Å³_per_atom": 8.83, "correction_by_AFQMC_to_the_volume_in_%": -1, "bulk_modulus_by_AFQMC_in_GPa": null}, "notes_on_the_results": {"notes": ["Volume by AFQMC: 8.83 ± 0.24 Å³ per atom, with the atoms at rest, which is 1.0% smaller than r²SCAN's 8.92. The difference is no more than the error, so it doesn't settle which volume is the larger.", "Bulk modulus by AFQMC: no value, since its error is over 15%. The three energies give 17 ± 5 GPa, which is too unsure to count as a value.", "From the smallest volume to the largest, AFQMC's energy changes by 1 meV per atom, and r²SCAN's by −1. Of AFQMC's, Hartree–Fock gives −31, the RPA's correlation 28 and the walk 5.", "Found in the same way, and set against r²SCAN's, the volume with Hartree–Fock alone is far over 5% larger, and with the RPA on Hartree–Fock orbitals it is about 1% larger."], "on_the_method": {"uncertainty_of_the_calculation": {"volume": "0.24 Å³ per atom"}}}, "run_times": {"this_calculation": ["Our DFT code, PBEsol ground state (12 atoms, 3×3×3 k-mesh): 1 s on 4 vCPUs (AMD EPYC).", "Our DFT code, r²SCAN relaxation in a fixed cell, 4 runs (12 atoms, 360 k-points): from 3 s (1 step) to 12 s (3 steps) on 16 vCPUs, summing to 24 s.", "Our DFT code, r²SCAN relaxation in a fixed cell (12 atoms, 360 k-points, 1 step): 6 s on 4 vCPUs (Intel Xeon).", "Our DFT code, free-projection AFQMC energy with its PBEsol orbitals, 3 runs (24 atoms, 1 k-point, 56 correlated electrons, 182 orbitals, statistical error of 0.2 meV per atom): 4.0 to 8.1 min each on 32 vCPUs, summing to 18 min."]}}